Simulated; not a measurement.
{"formula": "Tl3RuCl7", "space_group": "Cm", "property": "magnetic ordering temperature, exchange couplings and magnons", "method": {"name": "r²SCAN+rVV10 fit to collinear orders' energies, with a classical Monte Carlo", "program": "The DFT code and UppASD 6.0.2", "known_error": "On insulators in our tests, it came within a quarter of the measured ordering temperature for 8 of 17, and was mostly too high."}, "notes": ["The couplings are from the energies of collinear orders, with the relaxed crystal held. 10 runs were made, in cells of up to 22 atoms. The k-meshes have 30 to 36 points.", "The magnons are from linear spin-wave theory without anisotropy.", "The Curie–Weiss temperature is much rougher than an ordering temperature, and can have the wrong sign where couplings compete.", "A coupling's neighbours are the number of such pairs that an atom of its first site has, on average.", "With the same couplings, quantum spins S would have mean-field and Curie–Weiss temperatures (S + 1)/S times as large as these classical ones.", "The values leave out spin–orbit coupling.", "The remaining notes are on the crystal's structure and ground state.", "Without a U, the gap in r²SCAN+rVV10 of a compound with moments on an open d shell can be several times too narrow.", "The magnetic orders were compared without spin–orbit coupling, which is strong on Ru, and can change which is lowest.", "r²SCAN+rVV10 can choose the wrong magnetic order, or give one to a crystal that really has none."], "caution": "Some of these results are doubtful; see the notes after them.", "structure": {"cell": {"a": 9.368, "b": 9.817, "c": 7.185, "beta": 112.12}, "sites": [["Tl", "2a", 0, 0, 0], ["Tl", "4b", 0.0262, 0.2529, 0.4333], ["Ru", "2a", 0.5171, 0, 0.9225], ["Cl", "2a", 0.3754, 0, 0.1259], ["Cl", "2a", 0.6565, 0, 0.7148], ["Cl", "2a", 0.9762, 0, 0.6024], ["Cl", "4b", 0.1823, 0.3283, 0.1157], ["Cl", "4b", 0.3613, 0.1735, 0.7239]], "relaxed_in": "r²SCAN+rVV10", "starting_structure": "a calculated one from the Alexandria database"}, "values": {"neel_temperature_K": 35, "mean_field_temperature_K": 73, "curie_weiss_temperature_K": -51, "model_keeps_the_order": true, "magnon_bandwidth_meV": 22, "fastest_magnon_speed_km_per_s": 17, "slowest_magnon_speed_km_per_s": 4.4, "mean_spins_with_what_they_induce_μB": {"Ru": 2.0}, "chief_couplings": [{"pair": "Ru–Ru", "distance_Å": 6.78, "neighbours": 4, "spins": "parallel", "J_meV": 0.72}, {"pair": "Ru–Ru", "distance_Å": 7.19, "neighbours": 2, "spins": "opposed", "J_meV": -7.97}]}, "ground_state": {"method": "r²SCAN+rVV10", "program": "dft", "energy_above_hull_meV_per_atom": 80, "magnetic_order": "antiferromagnetic"}, "notes_on_the_results": {"notes": ["They are fitted to E = −Σ J e·e over pairs of unit vectors, so a positive J favours parallel spins. There are 4 couplings, out to 9.4 Å, which take in those of longer bonds. Of the couplings, 2 are too small to tell from none, and taken as none. The fit misses the energies by 0.86 meV per spin, where those energies span 19 meV per spin. So large a misfit could hide weak couplings that matter, so the results are rough.", "All of one atom's couplings add up to: Ru +18.8 meV. In such a sum each counts as positive where it favours this order. In the model, parallel spins lie 16 meV per spin above this order, with the structure held.", "In the model this order is stable against every small turn, so no spiral, canting or other order lies lower.", "The remaining notes are on the crystal's structure and ground state.", "The crystal's relaxation moved far from the starting structure."]}, "run_times": {"this_property": ["r²SCAN+rVV10 single point, 10 runs (22 atoms, spin-polarised): from 19 s (30 k-points) to 68 s (36 k-points) on 16 vCPUs (Intel Xeon), summing to 6.1 min.", "UppASD, classical Heisenberg Monte Carlo temperature scan with the model's ground state and spin waves (2 spins and 6 couplings per cell, supercells of some thousands of spins): 15 s on 16 vCPUs (Intel Xeon).", "Together these used 1.7 vCPU-hours."]}}